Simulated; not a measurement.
{"formula": "NdPuSbI2", "space_group": "P3m1", "property": "relaxed structure and formation energy", "method": {"name": "r²SCAN+rVV10", "program": "our DFT code", "known_error": "On compounds of Pa to Cm in our tests, with or without rVV10, it missed over 50 measured formation enthalpies by 0.07 to 0.08 eV per atom and 147 volumes by 2.2% on average."}, "notes": ["A learned potential took the relaxation's first steps, and DFT finished it. No distortion of lower symmetry was looked for, except any that an order of spins or orbitals brings, so the crystal may be unstable against one.", "The values with spin–orbit coupling rest on a further run, with no atom moved and the spins started along c. All the others leave it out. The coupling's change in the states at the Fermi level is from a coarse mesh of k-points, which in our tests left it up to 0.06 per eV per atom off.", "The hull is built from a list of measured and predicted phases of these elements, in the same method. Most of those were relaxed by a learned potential and then loosely by DFT, which in a few left the potential's cell as it was.", "The density takes Pu's mass number as 244.", "The states at the Fermi level are averaged over about 0.1 eV.", "A label such as I1 counts that element's sites, in the structure's order.", "Our list of phases has no other structure of this formula, so none was compared.", "Nd is calculated as trivalent, with its 4f electrons held in the core, so their moment and levels are left out. Its PAW file is pslibrary's, regenerated with an added f projector that was set by agreement with VASP.", "Holding 4f in the core leaves false steps in formation energy from one lanthanide to the next. The energy above the hull mostly cancels these steps. A frozen 4f shell overstates the lanthanides' contraction.", "A partly filled 5f shell has several states in r²SCAN, and a calculation can end in one that is up to 0.1 eV per atom above the lowest, with another gap and another ranking of the magnetic orders. In our tests, r²SCAN's volumes for metals with moments on plutonium ran from 6% too small to 10% too large.", "The moments on plutonium are the spins alone, without the orbital moment, which opposes the spin and is usually as large or larger. The real moments on plutonium, and their order, may be quite different, and in many such metals they vanish. With five 5f electrons plutonium's real moment is about 1 μB at most, and with six it is zero, so a larger spin here doesn't mean a larger real moment.", "Plutonium has no stable isotope, so this crystal is radioactive.", "DFT can miss strong correlation in the 5f bands of plutonium, so the real states at the Fermi level may be quite different.", "The formation energy isn't corrected for spin–orbit coupling.", "Without a U, r²SCAN+rVV10 can turn an insulating oxide or halide with moments into a metal.", "Its values with spin–orbit coupling are our DFT code's without it, plus the changes that VASP finds in r²SCAN, since our DFT code can't add it with our PAW files that hold 4f electrons in the core.", "r²SCAN+rVV10 can give a metal moments that are too large, or that the real one lacks, and can choose the wrong order."], "caution": "Some of these results are doubtful; see the notes after them.", "values": {"formation_energy_eV_per_atom": -1.416, "energy_above_hull_meV_per_atom": 3, "band_gap_eV": 0.0, "states_at_fermi_level_per_eV_per_atom": 0.5, "unenhanced_sommerfeld_coefficient_mJ_per_K2_per_mol_of_atoms": 1.18, "density_g_per_cm3": 6.87, "volume_Å3_per_atom": 36.9, "magnetic_order_without_4f_moments": "ferromagnetic", "kind_of_order_is_decided_in_this_method": false, "net_moment_without_4f_moments_μB_per_formula_unit": 5.68, "band_gap_with_spin_orbit_eV": 0.0, "states_at_fermi_level_with_spin_orbit_per_eV_per_atom": 0.57, "dimensions_of_bonding": 2, "is_polar": true, "nearest_neighbours_Å": {"Nd–Sb": 3.12, "Pu–Sb": 3.12, "Pu–I": 3.21, "Nd–I": 3.23}, "neighbours": {"Nd": "3 Sb at 3.12 Å and 3 I at 3.23 Å", "Pu": "3 Sb at 3.12 Å and 3 I at 3.21 Å", "Sb": "3 Nd at 3.12 Å and 3 Pu at 3.12 Å", "I1": "3 Pu at 3.21 Å", "I2": "3 Nd at 3.23 Å"}, "lowest_mixture_of_other_formulas": [{"formula": "PuI2", "space_group": "I4/mmm", "share_of_atoms": 0.6, "formation_energy_eV_per_atom": -1.401, "structure_is_by_analogy": true}, {"formula": "NdSb", "space_group": "Fm-3m", "share_of_atoms": 0.4, "formation_energy_eV_per_atom": -1.447, "structure_is_from": "the Materials Project"}], "energy_above_that_mixture_meV_per_atom": 3}, "structure": {"cell": {"a": 4.418, "c": 10.915}, "sites": [["Nd", "1a", 0, 0, 0], ["Pu", "1b", "1/3", "2/3", 0.3286], ["Sb", "1c", "2/3", "1/3", 0.1639], ["I", "1a", 0, 0, 0.5072], ["I", "1b", "1/3", "2/3", 0.8177]], "relaxed_in": "r²SCAN+rVV10", "before_relaxation": {"source": "a calculated one from the Open Quantum Materials Database", "space_group": "P3m1", "cell": {"a": 4.456, "c": 11.518}, "sites": [["Nd", "1a", 0, 0, 0], ["Pu", "1b", "1/3", "2/3", 0.3102], ["Sb", "1c", "2/3", "1/3", 0.1553], ["I", "1a", 0, 0, 0.4753], ["I", "1b", "1/3", "2/3", 0.8271]]}}, "notes_on_the_results": {"notes": ["Through its 3 I, Nd shares corners with 6 Nd (Nd–I–Nd 86°). Through its 3 I, Pu shares corners with 6 Pu (Pu–I–Pu 87°). That count leaves out Sb.", "The strongest bonds, judged by their lengths, form layers, and the shortest contact between those is I–I at 4.24 Å.", "The formation energy is relative to double hcp Nd, distorted δ-Pu (not its usual form, antiferromagnetic in r²SCAN+rVV10, unlike the real metal), rhombohedral Sb and solid I₂.", "The magnetic order is undecided, since the lowest states are too close to rank with confidence."]}, "run_times": {"relaxation_and_ground_state": ["The learned potential PET-OMat, first guess at the structure, which DFT may not use (5 atoms): 9 s on 4 vCPUs (AMD EPYC).", "Our DFT code, r²SCAN+rVV10 single point, 8 runs (spin-polarised): from 37 s (5 atoms, 72 k-points, light settings) to 1.7 min (10 atoms, 36 k-points, light settings) on 4 vCPUs (Intel Xeon), summing to 10 min.", "Our DFT code, r²SCAN+rVV10 single point, 5 runs (spin-polarised, light settings): from 24 s (10 atoms, 128 k-points) to 3.1 min (20 atoms, 64 k-points) on 16 vCPUs, summing to 5.7 min.", "Our DFT code, r²SCAN+rVV10 relaxation, 4 runs (spin-polarised): from 65 s (5 atoms, 605 k-points, 4 steps) to 3.1 min (5 atoms, 243 k-points, 10 steps) on 16 vCPUs, summing to 8.8 min.", "Our DFT code, r²SCAN+rVV10 single point with band energies (5 atoms, 576 k-points, bands at 139 k-points, spin-polarised): 31 s on 16 vCPUs (AMD EPYC)."]}}